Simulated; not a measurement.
{"material": "amorphous SiO₂/largely crystalline HfO₂ with an oxide layer of 50% Ba and 50% Sr", "family": "dipole layers between amorphous silica and largely crystalline hafnia", "design": {"dopant": "Ba", "codopant": "Sr", "share": 50}, "added_cations_1e14_per_cm2": {"Ba": 3.63, "Sr": 3.63}, "method": "Learned potentials made this structure. NEP89 quenched the two films, and PET-MAD relaxed them, and then, with every mass set to 25 u, melted the middle of the stack at 5000 K, held it at 3200 K for 4.5 ps, cooled it to 1400 K in 9 ps and then to 100 K, and relaxed it. r²SCAN at 500 eV (PAW, Γ point, dipole correction) then relaxed it for up to 12 steps, towards 0.12 eV/Å. Atoms tagged 0 stayed where the potentials put them, and those tagged 2 moved as one body. The undoped stacks' and crystalline oxides' values were calculated beforehand in the DFT code, with the same PAW files. A threshold shift is the vacuum step of a blank, which is the same stack with a layer of HfO₂, less this stack's.", "check_against_measurements": "This method missed its check: for six elements, differences between mean shifts were 0.32 V off, where 0.25 was allowed and predicting no change gives 0.44. That supports a large change's direction, and not its size. The other quantities are unchecked. No measured shift was compared for Ba. Measured with Sr alone, in other stacks: the most negative of five caps of unknown dose (Kirsch et al., Applied Physics Letters, 2008), whose shifts were 0.25 to 0.6 V in size (Sivasubramani et al., VLSI Symposium 2007).", "limits": "There is no silicon channel, gate metal or fixed charge, and the layer was put at the interface by hand. The potentials have no explicit long-range electrostatics. PET-MAD's energies favour large dipoles more than r²SCAN's do, so it probably exaggerates differences between layers. The slab's free faces can set its gap. The melt's height is fixed by an assumed volume for each oxide, which the added thickness mostly repeats.", "note": "This is one small glass. Its step scatters from glass to glass by 0.6 to 1.2 V, depending on the layer, so only the mean of many is a prediction. A state's shares are as the DFT code divides it among the atoms, and another division would give other shares.", "zero_of_the_shifts": "The blank only adds HfO₂ to HfO₂, which should shift nothing, yet its vacuum step lies 0.26 ± 0.05 V from that of the stack with no layer, for an unknown cause. So the zero of these shifts is unsure by about that much, and those from the blank were mostly more negative than the measured ones.", "threshold_shift_of_all_cells_V": {"mean": -1.174, "standard_error": 0.09, "cells": 127, "mean_from_the_stack_with_no_layer": -0.912}, "r2SCAN": {"vacuum_step_hafnia_less_silica_eV": -1.497, "slab_gap_eV": 4.098, "highest_filled_state_shares": {"O": 0.93, "Si": 0.01, "Hf": 0.05, "Ba": 0.01, "Sr": 0.01}, "lowest_empty_state_shares": {"O": 0.39, "Si": 0.0, "Hf": 0.61, "Ba": 0.0, "Sr": 0.0}, "threshold_shift_V": -0.023, "largest_force_left_eV_per_angstrom": 0.079, "dopants": {"Ba": {"effective_coordination_number": 5.03, "oxygen_bond_angstrom": 2.696, "share_of_its_oxygens_on_Si": 0.68, "share_of_its_oxygens_on_Hf": 0.32}, "Sr": {"effective_coordination_number": 4.98, "oxygen_bond_angstrom": 2.516, "share_of_its_oxygens_on_Si": 0.35, "share_of_its_oxygens_on_Hf": 0.65}}, "Si_O_Si_bridges": 43, "oxygens_on_one_Si": 10, "O_O_bonds": 0}, "structure_from_the_learned_potentials": {"cell_angstrom": [10.5, 10.5, 30.0], "elements": "O Si O Si O O O Si O O Si Si O O Si Si O Si O Si O O O O O O Si O O Si Si O Si O O O O O O O O O Si O Si Si Si Si O O O O O O O O Si Si O O O O Si Si O O Si O O O O Si O O Hf O Hf O O O O O O O Hf Hf O Hf O O O O O O O O O O O Hf O Hf O O O Hf Hf O Hf O Hf O O O O Hf O O O O O Hf Hf Hf O Hf O Hf O O O O O Hf Hf O Hf Hf Hf O Hf O Hf O Ba Sr O Sr Ba Sr O Ba O O O O Sr O Ba O", "tags": "1001101011100111000101100011100111001000000110010111100010001011001111101211211111111112221221112222222121112221222121212221111122212112222111221111111111111111", "positions_angstrom": [[7.373, 8.517, 15.228], [8.084, 5.656, 6.838], [2.458, 1.23, 8.035], [1.278, 1.322, 12.153], [4.192, 6.208, 10.17], [4.621, 7.228, 5.744], [2.239, 3.243, 10.074], [8.967, 0.831, 7.423], [2.977, 7.117, 13.212], [5.984, 7.853, 10.551], [2.773, 3.608, 11.539], [7.81, 8.662, 7.04], [7.625, 8.585, 8.673], [8.437, 6.792, 10.851], [1.68, 6.422, 12.517], [6.593, 9.116, 9.768], [8.011, 5.58, 8.467], [2.859, 3.557, 6.006], [8.404, 7.239, 6.512], [5.597, 6.301, 10.983], [5.014, 1.647, 7.481], [5.474, 6.476, 12.586], [8.545, 1.903, 11.092], [6.356, 9.006, 6.408], [0.539, 3.223, 8.203], [4.599, 8.04, 8.207], [5.801, 3.359, 11.146], [9.418, 4.352, 10.521], [6.448, 4.879, 10.816], [5.016, 5.669, 6.158], [3.93, 6.607, 8.633], [7.104, 10.111, 10.968], [1.214, 7.366, 9.494], [1.994, 4.798, 12.303], [9.648, 1.973, 6.474], [4.716, 5.544, 7.736], [1.298, 0.736, 10.612], [10.43, 6.488, 9.191], [6.643, 5.344, 6.074], [5.637, 10.237, 8.997], [2.336, 6.854, 8.391], [2.965, 3.714, 7.617], [6.07, 1.26, 8.628], [6.14, 2.484, 12.441], [4.477, 6.99, 13.816], [10.417, 3.417, 6.684], [4.815, 8.59, 6.678], [8.413, 0.355, 11.624], [9.85, 0.458, 8.717], [9.665, 9.934, 11.094], [8.305, 0.278, 13.2], [0.215, 2.569, 12.244], [1.589, 7.13, 11.054], [3.967, 4.629, 5.411], [7.546, 1.38, 7.981], [0.984, 8.976, 9.283], [5.932, 9.244, 15.314], [3.644, 0.997, 6.893], [3.87, 9.921, 6.462], [9.304, 4.615, 6.454], [4.307, 3.925, 11.42], [1.226, 3.705, 5.702], [9.036, 5.801, 9.767], [9.292, 3.24, 11.71], [8.76, 9.914, 6.635], [3.258, 1.998, 5.646], [0.212, 10.257, 9.882], [4.94, 8.56, 14.117], [5.857, 2.336, 9.846], [8.703, 3.874, 13.087], [1.276, 0.219, 13.266], [2.073, 2.758, 8.569], [3.203, 2.222, 18.922], [3.247, 9.046, 22.768], [0.075, 1.22, 17.164], [6.873, 7.585, 18.829], [1.494, 7.932, 23.053], [1.539, 7.249, 20.809], [3.776, 10.174, 19.196], [8.679, 4.241, 16.982], [1.351, 10.448, 20.422], [8.481, 5.206, 20.461], [5.695, 0.338, 14.991], [9.521, 1.425, 15.582], [3.063, 1.021, 20.479], [3.435, 6.385, 20.408], [5.015, 2.1, 20.82], [10.245, 0.018, 24.156], [8.494, 4.116, 24.582], [4.993, 4.116, 24.589], [6.589, 10.132, 19.265], [8.496, 1.31, 24.531], [1.497, 9.37, 24.58], [5.04, 5.129, 20.736], [4.699, 6.04, 15.033], [0.187, 4.964, 19.197], [10.244, 9.046, 22.766], [8.494, 9.368, 24.582], [4.994, 6.559, 24.532], [3.246, 5.266, 24.158], [10.242, 1.269, 22.571], [3.247, 0.015, 24.158], [1.492, 6.56, 24.525], [8.536, 2.447, 20.94], [1.491, 1.312, 24.528], [8.469, 3.841, 18.878], [10.141, 6.464, 20.388], [3.063, 4.766, 19.236], [6.745, 0.016, 24.158], [3.247, 3.796, 22.767], [8.493, 2.68, 23.056], [10.132, 2.396, 18.893], [6.741, 3.797, 22.768], [3.246, 1.269, 22.576], [4.995, 9.367, 24.585], [1.53, 3.513, 18.933], [6.739, 6.52, 22.576], [3.59, 7.411, 18.704], [6.742, 9.048, 22.766], [1.455, 2.514, 20.849], [10.244, 6.518, 22.572], [8.493, 7.931, 23.056], [6.743, 5.265, 24.16], [10.166, 1.052, 20.462], [6.916, 2.452, 18.931], [8.386, 9.001, 19.361], [5.057, 7.76, 20.851], [5.096, 8.74, 18.78], [1.498, 4.118, 24.582], [3.246, 6.519, 22.574], [4.998, 1.31, 24.534], [9.701, 10.412, 18.565], [8.496, 6.557, 24.526], [4.993, 3.579, 19.044], [6.716, 6.246, 20.438], [10.246, 3.794, 22.767], [4.995, 7.929, 23.057], [1.496, 2.68, 23.054], [10.246, 5.266, 24.155], [9.898, 7.712, 18.868], [6.912, 1.213, 20.478], [1.355, 2.851, 17.011], [4.994, 2.679, 23.058], [6.743, 1.271, 22.574], [4.716, 0.259, 12.498], [1.549, 8.833, 18.582], [8.555, 10.372, 20.861], [10.041, 9.772, 14.477], [0.109, 4.043, 14.969], [7.372, 2.112, 14.542], [2.693, 2.181, 12.36], [6.553, 5.99, 16.586], [5.223, 8.999, 16.792], [4.924, 3.305, 17.167], [6.605, 4.925, 18.83], [8.427, 7.706, 20.969], [3.726, 1.191, 16.764], [0.388, 6.527, 13.464], [8.286, 6.56, 13.139], [1.429, 10.416, 16.7]]}, "structure_after_r2SCAN": {"cell_angstrom": [10.5, 10.5, 30.0], "elements": "O Si O Si O O O Si O O Si Si O O Si Si O Si O Si O O O O O O Si O O Si Si O Si O O O O O O O O O Si O Si Si Si Si O O O O O O O O Si Si O O O O Si Si O O Si O O O O Si O O Hf O Hf O O O O O O O Hf Hf O Hf O O O O O O O O O O O Hf O Hf O O O Hf Hf O Hf O Hf O O O O Hf O O O O O Hf Hf Hf O Hf O Hf O O O O O Hf Hf O Hf Hf Hf O Hf O Hf O Ba Sr O Sr Ba Sr O Ba O O O O Sr O Ba O", "tags": "1001101011100111000101100011100111001000000110010111100010001011001111101211211111111112221221112222222121112221222121212221111122212112222111221111111111111111", "positions_angstrom": [[7.696, 8.387, 14.836], [8.084, 5.656, 6.838], [2.458, 1.23, 8.035], [1.393, 1.31, 12.063], [4.234, 6.208, 10.161], [4.621, 7.228, 5.744], [2.287, 3.291, 10.056], [8.967, 0.831, 7.423], [3.074, 7.181, 13.126], [5.976, 7.896, 10.586], [2.852, 3.629, 11.516], [7.81, 8.662, 7.04], [7.625, 8.585, 8.673], [8.408, 6.831, 10.811], [1.77, 6.458, 12.481], [6.604, 9.127, 9.768], [8.011, 5.58, 8.467], [2.859, 3.557, 6.006], [8.404, 7.239, 6.512], [5.656, 6.303, 10.954], [5.014, 1.647, 7.481], [5.539, 6.374, 12.566], [8.636, 1.924, 11.015], [6.356, 9.006, 6.408], [0.539, 3.223, 8.203], [4.599, 8.04, 8.207], [5.885, 3.366, 11.154], [9.451, 4.4, 10.561], [6.509, 4.876, 10.757], [5.016, 5.669, 6.158], [3.93, 6.607, 8.633], [7.174, 10.15, 10.914], [1.215, 7.371, 9.477], [2.085, 4.824, 12.299], [9.648, 1.973, 6.474], [4.716, 5.544, 7.736], [1.35, 0.789, 10.501], [10.43, 6.488, 9.191], [6.643, 5.344, 6.074], [5.637, 10.237, 8.997], [2.336, 6.854, 8.391], [2.965, 3.714, 7.617], [6.07, 1.26, 8.628], [6.29, 2.544, 12.461], [4.553, 6.978, 13.759], [10.417, 3.417, 6.684], [4.815, 8.59, 6.678], [8.477, 0.393, 11.574], [9.85, 0.458, 8.717], [9.741, 9.952, 11.097], [8.387, 0.32, 13.14], [0.326, 2.554, 12.175], [1.635, 7.143, 11.019], [3.967, 4.629, 5.411], [7.546, 1.38, 7.981], [0.984, 8.976, 9.283], [6.273, 9.105, 15.09], [3.644, 0.997, 6.893], [3.87, 9.921, 6.462], [9.304, 4.615, 6.454], [4.389, 3.924, 11.428], [1.226, 3.705, 5.702], [9.034, 5.818, 9.764], [9.384, 3.222, 11.693], [8.76, 9.914, 6.635], [3.258, 1.998, 5.646], [0.25, 10.277, 9.855], [5.143, 8.512, 13.988], [5.874, 2.301, 9.876], [8.861, 3.786, 13.12], [1.431, 0.148, 13.105], [2.073, 2.758, 8.569], [3.834, 1.924, 18.643], [3.883, 8.701, 22.492], [0.643, 0.925, 16.873], [7.502, 7.284, 18.54], [2.131, 7.587, 22.777], [2.174, 6.929, 20.527], [4.408, 9.832, 19.049], [9.153, 3.953, 16.676], [1.962, 10.151, 20.108], [9.113, 4.905, 20.164], [6.025, 0.213, 14.882], [9.965, 1.13, 15.397], [3.669, 0.726, 20.214], [4.059, 6.07, 20.134], [5.639, 1.798, 20.562], [10.881, -0.326, 23.88], [9.13, 3.772, 24.306], [5.629, 3.771, 24.314], [7.226, 9.831, 19.0], [9.133, 0.966, 24.255], [2.133, 9.026, 24.304], [5.665, 4.801, 20.456], [4.656, 6.056, 15.014], [0.791, 4.67, 18.87], [10.88, 8.702, 22.491], [9.13, 9.024, 24.306], [5.63, 6.214, 24.256], [3.882, 4.921, 23.882], [10.878, 0.924, 22.295], [3.883, -0.329, 23.883], [2.128, 6.216, 24.249], [9.153, 2.131, 20.661], [2.127, 0.967, 24.252], [9.051, 3.557, 18.576], [10.776, 6.158, 20.092], [3.65, 4.449, 19.005], [7.381, -0.328, 23.882], [3.883, 3.452, 22.491], [9.129, 2.336, 22.78], [10.722, 2.102, 18.604], [7.377, 3.453, 22.493], [3.883, 0.925, 22.3], [5.631, 9.023, 24.309], [2.122, 3.206, 18.655], [7.376, 6.175, 22.3], [4.271, 7.058, 18.421], [7.378, 8.703, 22.49], [2.062, 2.206, 20.569], [10.88, 6.174, 22.296], [9.13, 7.587, 22.78], [7.379, 4.921, 23.884], [10.781, 0.743, 20.175], [7.507, 2.151, 18.657], [9.017, 8.695, 19.084], [5.694, 7.43, 20.59], [5.729, 8.45, 18.556], [2.134, 3.774, 24.306], [3.882, 6.175, 22.298], [5.634, 0.966, 24.258], [10.299, 10.112, 18.274], [9.132, 6.213, 24.25], [5.599, 3.284, 18.834], [7.352, 5.948, 20.158], [10.882, 3.45, 22.491], [5.631, 7.585, 22.781], [2.132, 2.336, 22.779], [10.882, 4.922, 23.879], [10.544, 7.418, 18.592], [7.538, 0.905, 20.204], [1.932, 2.581, 16.724], [5.63, 2.335, 22.783], [7.379, 0.927, 22.298], [4.894, 0.292, 12.458], [2.21, 8.531, 18.245], [9.189, 10.058, 20.588], [10.14, 9.515, 14.109], [0.54, 3.921, 14.808], [7.702, 2.054, 14.652], [2.783, 2.19, 12.318], [6.666, 5.608, 16.348], [5.729, 8.751, 16.594], [5.544, 3.188, 16.906], [7.209, 4.634, 18.576], [9.06, 7.39, 20.686], [4.187, 1.06, 16.431], [0.484, 6.585, 13.428], [8.364, 6.366, 13.093], [2.083, 10.2, 16.487]]}, "run_times": ["melt and quench of 2 cells with the learned potential PET-MAD, 64 runs (160 atoms): 2,020 to 5,320 s each on 4 vCPUs (AMD EPYC, Intel Xeon).", "r²SCAN relaxation, 127 runs (160 atoms): 115 to 1,219 s each on 16 vCPUs (AMD EPYC, Intel Xeon).", "HSE06 single point, 4 runs (160 atoms): 393 to 486 s each on 16 vCPUs (AMD EPYC)."]}